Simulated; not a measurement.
{"formula": "NiIrSn2", "space_group": "Pmma", "property": "relaxed structure and formation energy", "method": {"name": "r²SCAN", "program": "dft", "known_error": "On alloys and other crystals with few anions or none in our tests, it missed measured formation enthalpies by 0.05 eV per atom and volumes by 1.5% on average. Its competing phases and elements may have used any of our builds. Put on one zero, their energies agreed within 0.13 meV per atom in nine of ten, but about one magnetic run in fifty ended in another state."}, "notes": ["The values with spin–orbit coupling rest on a further run, with no atom moved. All the others leave it out.", "The hull is built from a list of measured and predicted phases of these elements, in the same method. Most of those were relaxed by a learned potential and then loosely by DFT, which in a few left the potential's cell as it was.", "In our tests the cohesive energies of 22 transition metals missed by 0.4 eV per atom on average, and a compound carries its elements' errors in proportion.", "The states at the Fermi level are averaged over about 0.1 eV.", "A label such as Sn1 counts that element's sites, in the structure's order.", "The formation energy is relative to ferromagnetic fcc Ni, fcc Ir and grey Sn.", "r²SCAN puts grey tin, the reference for Sn, about 0.1 eV per atom too far below white tin, the metal (against the real difference in Mehl et al., arXiv:2010.07168). So a metal's formation energy can be about 0.1 eV too high for each Sn atom, as our fit to measured intermetallics also finds, with a wide scatter. That changes its energy above the hull only where elemental Sn is a competing phase."], "structure": {"cell": {"a": 5.462, "b": 3.942, "c": 6.836}, "sites": [["Ni", "2a", 0, 0, 0], ["Ir", "2d", 0, 0.5, 0.5], ["Sn", "2e", 0.25, 0, 0.3226], ["Sn", "2f", 0.25, 0.5, 0.8414]], "relaxed_in": "r²SCAN", "before_relaxation": {"source": "a guess, made by putting other elements into a known structure and scaling its cell", "space_group": "Pmc2_1", "cell": {"a": 3.865, "b": 6.241, "c": 5.903}, "sites": [["Ni", "2a", 0, 0.0564, 0], ["Ir", "2b", 0.5, 0.4376, 0.013], ["Sn", "2a", 0, 0.3217, 0.3304], ["Sn", "2b", 0.5, 0.1531, 0.6821]]}}, "values": {"formation_energy_eV_per_atom": -0.199, "energy_above_hull_meV_per_atom": 64, "cohesive_energy_eV_per_atom": 4.77, "band_gap_eV": 0.0, "states_at_fermi_level_per_eV_per_atom": 0.48, "unenhanced_sommerfeld_coefficient_mJ_per_K2_per_mol_of_atoms": 1.13, "density_g_per_cm3": 11.02, "volume_Å3_per_atom": 18.4, "magnetic_order": "none", "formation_energy_with_spin_orbit_eV_per_atom": -0.189, "band_gap_with_spin_orbit_eV": 0.0, "states_at_fermi_level_with_spin_orbit_per_eV_per_atom": 0.51, "dimensions_of_bonding": 3, "is_polar": false, "nearest_neighbours_Å": {"Ni–Sn": 2.59, "Ir–Sn": 2.69}, "neighbours": {"Ni": "6 Sn (2 at 2.59 and 4 at 2.63 Å) and 2 Ni at 2.73 Å", "Ir": "6 Sn (4 at 2.69 and 2 at 2.70 Å) and 2 Ir at 2.73 Å", "Sn1": "2 Ni at 2.59 Å and 4 Ir at 2.69 Å", "Sn2": "4 Ni at 2.63 Å and 2 Ir at 2.70 Å"}, "shortest_distances_of_other_pairs_Å": {"Sn–Sn": 3.49, "Ni–Ir": 3.95}, "lowest_mixture_of_other_formulas": [{"formula": "Ni3Sn2", "space_group": "Pnma", "share_of_atoms": 0.417, "formation_energy_eV_per_atom": -0.215, "structure_is_from": "the Materials Project"}, {"formula": "IrSn", "space_group": "P6_3/mmc", "share_of_atoms": 0.333, "formation_energy_eV_per_atom": -0.253, "structure_is_from": "the Materials Project"}, {"formula": "IrSn2", "space_group": "Fm-3m", "share_of_atoms": 0.25, "formation_energy_eV_per_atom": -0.298, "structure_is_from": "the Materials Project"}], "energy_above_that_mixture_meV_per_atom": 50}, "notes_on_the_results": {"notes": ["DFT reaches this structure both by itself and after a learned potential has taken the relaxation's first steps. No distortion of lower symmetry was looked for, except any that an order of spins or orbitals brings, so the crystal may be unstable against one.", "The crystal's relaxation began in space group Pmc2_1 with 8 atoms in the primitive cell, and ended within 0.03 Å of the higher symmetry of space group Pmma.", "The crystal lies 64 meV per atom above another structure of this formula, one built by analogy with a form of NiIrGe₂, in space group Pnnm. That structure has a formation energy of −0.262 eV per atom and 18.4 Å³ per atom, and is listed with 8 atoms in its primitive cell. On its own mesh of k-points, that structure's gap is zero in r²SCAN.", "No lower state came from starting with parallel or opposed spins."]}, "run_times": {"relaxation_and_ground_state": ["The learned potential PET-OMat, first guess at the structure, which DFT may not use (8 atoms): 9 s on 4 vCPUs (Intel Xeon).", "r²SCAN single point, 10 runs (8 atoms): from 15 s (210 k-points, light settings) to 38 s (210 k-points, spin-polarised, light settings) on 4 vCPUs (Intel Xeon), summing to 4.0 min.", "r²SCAN single point, 4 runs (16 atoms, spin-polarised, light settings): from 23 s (120 k-points) to 63 s (135 k-points) on 16 vCPUs (Intel Xeon), summing to 2.6 min.", "r²SCAN relaxation, 3 runs (8 atoms): from 16 s (240 k-points, 6 steps) to 26 s (240 k-points, 4 steps) on 16 vCPUs (Intel Xeon), summing to 62 s.", "r²SCAN relaxation, 2 runs (8 atoms): 20 s (108 k-points, 4 steps) and 34 s (120 k-points, 8 steps) on 4 vCPUs (Intel Xeon).", "r²SCAN single point with band energies (8 atoms, 280 k-points, bands at 256 k-points): 10 s on 16 vCPUs (AMD EPYC).", "r²SCAN single point with density of states (8 atoms, 180 k-points, 1,440-point k-mesh for the density of states): 11 s on 16 vCPUs (AMD EPYC).", "r²SCAN+SOC single point with density of states (8 atoms, 180 k-points, 1,440-point k-mesh for the density of states): 46 s on 16 vCPUs (AMD EPYC).", "Together these used 97 vCPU-minutes."]}}